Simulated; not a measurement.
{"formula": "Zn2SnO4", "space_group": "P4_122", "property": "a dopant's or impurity's charge states, levels and formation energy", "of": {"defect": "interstitial Ar"}, "series": ["Guests between the atoms in Zn2SnO4 (P4_122)", "Ar between the atoms in different crystals"], "results": {"r²SCAN": {"method": {"name": "r²SCAN supercell at one k-point, searched from several starting structures in PBEsol, corrected for its size, and set against HSE06's band edges, with the energies of the states that are stable or nearly so from a larger supercell of 280 atoms", "program": "VASP 6.6.1 for the supercells and the alignment of the band edges, and our DFT code for the host's permittivities, gap in HSE06 and competing phases, with our own scripts for the search, the relaxations and the size correction", "known_error": "As it's run here, against 10 measured levels of interstitials (all in Si or Ge), this method was 0.08 eV off on average, or 7% of the gap (18% at worst), where guessing mid-gap is 27% off. Any that it didn't find in the gap (2) count as at its edge. That passed our mark. The tests of the method as it's run here weren't blind: the calculation, and our rules for which values count, were refined after results on those cases had been seen, though nothing was fitted to them. Formation energies were checked only for 8 interstitial 3d metals in Si, and were 0.43 eV (16%) from measured ones on average, and mostly too low.", "formation_energies": "They are VASP's, all lowered by 0.11 eV, which is our DFT code's difference from it on single points at a charge of 0, each with its own elements. That is because VASP's PAW files here are lighter. At a charge of +3 the shifted energy still lies about 0.17 eV above our DFT code's."}, "values": {"host_band_gap_in_HSE06_eV": 3.27, "stable_charges": [2, 0], "further_charges_may_be_stable": true, "transition_levels": [{"charges": "+2/0", "above_valence_band_eV": 1.58, "below_conduction_band_eV": 1.69}], "formation_energy_with_fermi_level_at_valence_band_top_eV": {"+2": 2.65, "+1": 4.34, "0": 5.8}, "formation_energy_with_fermi_level_in_mid_gap_eV": 5.8, "growth_for_these_energies": {"favours_the_defect": "most", "chemical_potentials_from_elements_at_0_K_eV": {"Ar": 0.0}, "in_equilibrium_with": ["elemental Ar"]}, "capture_of_a_carrier": {"charge_before": 1, "captures": "hole", "zero_phonon_line_eV": 1.69, "relaxation_energy_eV": null, "mean_phonon_energy_meV": null, "huang_rhys_factor": null, "classical_barrier_to_nonradiative_capture_eV": null, "emission_peak_if_radiative_eV": null, "emission_width_at_300_K_eV": null}}, "bader_charges": {"method": "Bader's partition of r²SCAN's density in our DFT code, on VASP's structures and spins, in units of e. They are usually much smaller than formal charges.", "by_the_cell's_charge": {"+3": {"guest": 0.0, "nearest_neighbours": [{"element": "Zn", "count": 3, "mean_charge": 1.33, "in_the_perfect_crystal": 1.35}, {"element": "Sn", "count": 1, "mean_charge": 2.47, "in_the_perfect_crystal": 2.53}, {"element": "O", "count": 7, "mean_charge": -1.18, "in_the_perfect_crystal": -1.3}]}, "+2": {"guest": -0.01, "nearest_neighbours": [{"element": "Zn", "count": 3, "mean_charge": 1.33, "in_the_perfect_crystal": 1.35}, {"element": "Sn", "count": 1, "mean_charge": 2.48, "in_the_perfect_crystal": 2.53}, {"element": "O", "count": 7, "mean_charge": -1.21, "in_the_perfect_crystal": -1.3}]}, "0": {"guest": -0.03, "nearest_neighbours": [{"element": "Zn", "count": 2, "mean_charge": 1.35, "in_the_perfect_crystal": 1.35}, {"element": "O", "count": 6, "mean_charge": -1.29, "in_the_perfect_crystal": -1.3}]}}}, "second_code": {"method": "Our DFT code repeated the stable states in r²SCAN as single points on VASP's structures and spins, with its own PAW files and its own energies of the elements. It then searched each for a lower electronic state, with the spin free and the atoms held. The structures, the band edges, any change in a larger supercell and any hydrogen-like estimate are taken from the first calculation, so those aren't checked.", "levels_above_valence_band": {"(+2/0)": {"VASP_eV": 1.58, "dft_eV": 1.64, "difference_as_percent_of_the_gap": 1.8}}, "formation_energy_from_the_elements_in_mid_gap": {"VASP_eV": 5.91, "dft_eV": 5.8, "difference_as_percent": -1.8}, "search_by_charge": {"+3": "It found no state more than 0.05 eV lower.", "+2": "It found no state more than 0.05 eV lower.", "0": "It found no state more than 0.05 eV lower."}}}, "HSE06": {"method": {"name": "HSE06 supercell at one k-point, with the atoms relaxed from where r²SCAN left them after a search in PBEsol, and corrected for its size, with r²SCAN's changes of energy in a larger supercell of 280 atoms", "program": "Our DFT code, after the semilocal runs in VASP 6.6.1, with our own scripts for the search, the relaxations and the size correction", "known_error": "As it's run here, against 9 measured levels of interstitials (all in Si or Ge), this method was 0.13 eV off on average, or 12% of the gap (28% at worst), where guessing mid-gap is 26% off. Any that it didn't find in the gap (2) count as at its edge. That missed our pass mark, since it lacked over a fifth of the levels. It gave no value for 1 more. The tests of the method as it's run here weren't blind: the calculation, and our rules for which values count, were refined after results on those cases had been seen, though nothing was fitted to them."}, "values": {"host_band_gap_eV": 3.31, "stable_charges": [2, 0], "further_charges_may_be_stable": true, "transition_levels": [{"charges": "+2/0", "above_valence_band_eV": 1.69, "below_conduction_band_eV": 1.62}]}}, "DD-RSH-CAM": {"method": {"name": "DD-RSH-CAM supercell at one k-point, with the atoms relaxed from where r²SCAN left them after a search in PBEsol, and corrected for its size, with r²SCAN's changes of energy in a larger supercell of 280 atoms", "program": "Our DFT code, after the semilocal runs in VASP 6.6.1, with our own scripts for the search, the relaxations and the size correction", "known_error": "As it's run here, against 9 measured levels of interstitials (all in Si or Ge), this method was 0.23 eV off on average, or 20% of the gap (54% at worst), and mostly too high, where guessing mid-gap is 26% off. Any that it didn't find in the gap (2) count as at its edge. That missed our pass mark, since it lacked over a fifth of the levels. It gave no value for 1 more. The tests of the method as it's run here weren't blind: the calculation, and our rules for which values count, were refined after results on those cases had been seen, though nothing was fitted to them."}, "values": {"host_band_gap_eV": 4.78, "stable_charges": [2, 0], "further_charges_may_be_stable": true, "transition_levels": [{"charges": "+2/0", "above_valence_band_eV": 2.77, "below_conduction_band_eV": 2.01}]}}}, "agreement": "The functionals r²SCAN, HSE06 and DD-RSH-CAM agree that this defect can turn positive (a donor level), and that it is stable at a charge of +2 and 0. A level counts here however deep it is, and needn't dope the crystal. Further charges may be stable in each. The one level that can be compared is (+2/0): r²SCAN, HSE06 and DD-RSH-CAM put it 48%, 51% and 58% of the way up their gaps, and differ by 10% of the gap. These results aren't independent: the hybrids start from r²SCAN's structures and spins, or from each other's, and try no other charge, and r²SCAN takes HSE06's band edges.", "formation_energy_from_the_elements_in_mid_gap": {"about": "The guest comes from its element at 0 K, and any atom that it replaces returns to its own, so no compound limits their chemical potentials. The Fermi level is in the middle of HSE06's gap, and each method has its own lowest charge there. The elements have r²SCAN's structures and magnetic orders in each method, but for weak moments and moves worth under 0.05 eV, and any change that r²SCAN found in a larger supercell is added in each. Unless it's noted otherwise, the r²SCAN and rev-vdW-DF2 values are VASP's, shifted by our DFT code's difference from it on single points in r²SCAN. The HSE06 value comes from the same code and supercells as its levels, with no dispersion forces. The rev-vdW-DF2 value comes from single points in VASP on r²SCAN's structures and spins, at each charge within 0.5 eV of the lowest in r²SCAN. HSE06's and rev-vdW-DF2's formation energies haven't been checked against measurements. The charge in mid-gap is 0 in r²SCAN, +2 in HSE06, 0 in rev-vdW-DF2.", "r²SCAN": {"program": "VASP, shifted towards our DFT code", "charge": 0, "energy_eV": 5.8}, "HSE06": {"program": "our DFT code", "charge": 2, "energy_eV": 6.01, "by_charge_with_fermi_level_at_valence_band_top_eV": {"+2": 2.7, "0": 6.07}}, "rev-vdW-DF2": {"program": "VASP, shifted towards our DFT code", "charge": 0, "energy_eV": 5.71}, "agreement": {"on_the_sign": "they agree", "spread_eV": 0.3, "spread_as_percent_of_the_mean_size": 5}}, "explaining_quantities": {"about": "These are for the first supercell, and the charges that came out stable, except those whose energy is only an estimate. Each functional relaxes from the last one's structure, and stops once it's predicted to gain under 8 meV more (16 in r²SCAN, after its first step), so distances may be a few hundredths of an Å off its own minimum, or still the last one's. One k-point can split bonds that should be equal, by as much as 6% for a soft centre in a narrow gap, and so a splitting of that size doesn't show a real distortion. A guest's move off its site may be false too. Orbitals are Kohn–Sham ones at the supercell's one k-point, which misses the band edges, and count from that functional's own valence-band top with no correction for the cell's charge, so they aren't transition levels. The nearest atoms needn't all be bonded.", "host_band_edges_on_r²SCAN's_structure_with_the_mean_potentials_aligned": {"r²SCAN": {"valence_band_top_eV": 0.0, "conduction_band_bottom_eV": 2.01}, "HSE06": {"valence_band_top_eV": -0.96, "conduction_band_bottom_eV": 2.31}}, "host_static_permittivity_in_r²SCAN_principal_values": [10.9, 10.9, 10.9], "r²SCAN": {"moments_and_shares": "within VASP's atomic spheres", "by_charge": {"+3": {"is_settled": false, "nearest_atoms_Å": {"Zn": [2.58, 2.6, 2.74], "O": [2.76, 2.81, 2.93, 2.95, 2.97, 3.01, 3.01, 3.15], "Sn": [2.8]}, "largest_move_of_a_host_atom_Å": 2.53, "the_cell's_moment_μB": 1, "moment_on_the_guest_μB": 0.0, "highest_filled_orbital": {"eV": -0.02, "percent_on_the_guest": 0}, "lowest_empty_orbital": {"eV": 0.4, "percent_on_the_guest": 0}}, "+2": {"nearest_atoms_Å": {"Zn": [2.56, 2.58, 2.73], "O": [2.71, 2.79, 2.9, 2.92, 2.98, 3.01, 3.01, 3.17], "Sn": [2.83]}, "largest_move_of_a_host_atom_Å": 2.42, "the_cell's_moment_μB": 0, "highest_filled_orbital": {"eV": 0.47, "percent_on_the_guest": 0}, "lowest_empty_orbital": {"eV": 2.61, "percent_on_the_guest": 1}}, "0": {"nearest_atoms_Å": {"O": [2.31, 2.41, 2.45, 2.52, 2.53, 2.66], "Zn": [2.36, 2.39]}, "largest_move_of_a_host_atom_Å": 1.16, "the_cell's_moment_μB": 0, "highest_filled_orbital": {"eV": 0.27, "percent_on_the_guest": 6}, "lowest_empty_orbital": {"eV": 2.79, "percent_on_the_guest": 0}}}}, "HSE06": {"moments_and_shares": "Hirshfeld's and Voronoi's, in our DFT code", "by_charge": {"+3": {"is_settled": false, "nearest_atoms_Å": {"Zn": [2.58, 2.62, 2.73], "O": [2.74, 2.84, 2.94, 2.98, 2.98, 3.01, 3.03, 3.15], "Sn": [2.8]}, "largest_move_of_a_host_atom_Å": 2.53, "the_cell's_moment_μB": 1, "moment_on_the_guest_μB": 0.01, "highest_filled_orbital": {"eV": -0.01, "percent_on_the_guest": 0}, "lowest_empty_orbital": {"eV": 2.29, "percent_on_the_guest": 1}}, "+2": {"nearest_atoms_Å": {"Zn": [2.57, 2.57, 2.73], "O": [2.72, 2.81, 2.91, 2.94, 2.98, 3.01, 3.03, 3.19], "Sn": [2.83]}, "largest_move_of_a_host_atom_Å": 2.42, "the_cell's_moment_μB": 0, "highest_filled_orbital": {"eV": 0.55, "percent_on_the_guest": 1}, "lowest_empty_orbital": {"eV": 3.92, "percent_on_the_guest": 1}}, "0": {"nearest_atoms_Å": {"O": [2.31, 2.42, 2.45, 2.52, 2.52, 2.67], "Zn": [2.36, 2.39]}, "largest_move_of_a_host_atom_Å": 1.15, "the_cell's_moment_μB": 0, "highest_filled_orbital": {"eV": 0.31, "percent_on_the_guest": 7}, "lowest_empty_orbital": {"eV": 4.08, "percent_on_the_guest": 0}}}}, "DD-RSH-CAM": {"moments_and_shares": "Hirshfeld's and Voronoi's, in our DFT code", "by_charge": {"+3": {"is_settled": false, "nearest_atoms_Å": {"Zn": [2.59, 2.61, 2.73], "O": [2.74, 2.86, 2.96, 2.99, 3.0, 3.01, 3.04, 3.14], "Sn": [2.81]}, "largest_move_of_a_host_atom_Å": 2.52, "the_cell's_moment_μB": 1, "moment_on_the_guest_μB": 0.01, "highest_filled_orbital": {"eV": -0.02, "percent_on_the_guest": 0}, "lowest_empty_orbital": {"eV": 4.49, "percent_on_the_guest": 1}}, "+2": {"nearest_atoms_Å": {"Zn": [2.57, 2.58, 2.73], "O": [2.73, 2.82, 2.92, 2.95, 2.98, 3.02, 3.05, 3.21], "Sn": [2.84]}, "largest_move_of_a_host_atom_Å": 2.42, "the_cell's_moment_μB": 0, "highest_filled_orbital": {"eV": 0.56, "percent_on_the_guest": 1}, "lowest_empty_orbital": {"eV": 5.42, "percent_on_the_guest": 1}}, "0": {"nearest_atoms_Å": {"O": [2.31, 2.41, 2.45, 2.51, 2.53, 2.68], "Zn": [2.36, 2.39]}, "largest_move_of_a_host_atom_Å": 1.14, "the_cell's_moment_μB": 0, "highest_filled_orbital": {"eV": 0.38, "percent_on_the_guest": 9}, "lowest_empty_orbital": {"eV": 5.58, "percent_on_the_guest": 0}}}}}, "structure": {"host": {"relaxed_in": "r²SCAN", "relaxed_by": "our DFT code", "cell": {"a": 6.133, "c": 8.615}, "sites": [["Zn", "4a", 0, 0.225, 0], ["Zn", "4c", 0.2538, 0.2538, 0.375], ["Sn", "4b", 0.5, 0.2339, 0], ["O", "8d", 0.0103, 0.2554, 0.7561], ["O", "8d", 0.2574, 0.4776, 0.9901]], "starting_structure": "a calculated one from the Alexandria database"}, "defect_in_r²SCAN": {"supercell_vectors_Å": [[6.133, 6.133, -8.615], [6.133, -6.133, -8.615], [-6.133, 6.133, -8.615]], "the_16_nearest_atoms_from_the_guest_by_charge_Å": {"+3, not settled": [["Zn", 0.14, -2.13, 1.45], ["Zn", -1.56, 2.06, -0.33], ["Zn", -0.09, 0.47, -2.69], ["O", 2.66, 0.28, -0.68], ["Sn", 1.76, 2.15, -0.33], ["O", -1.48, -1.25, 2.03], ["O", 0.16, -2.9, -0.34], ["O", -2.9, 0.51, -0.22], ["O", 1.81, -1.22, 2.02], ["O", -1.44, 1.98, 1.76], ["O", -1.34, -1.12, -2.46], ["O", 1.44, -1.17, -2.55], ["O", 1.86, 1.92, 1.68], ["O", -1.35, 1.97, -2.34], ["O", 0.13, 3.33, -0.36], ["Zn", -2.75, 0.38, 1.87]], "+2": [["Zn", 0.19, -2.1, 1.46], ["Zn", -1.5, 2.07, -0.32], ["O", 2.6, 0.31, -0.7], ["Zn", -0.01, 0.49, -2.68], ["O", -1.43, -1.23, 2.04], ["Sn", 1.83, 2.13, -0.34], ["O", -2.85, 0.53, -0.21], ["O", 0.21, -2.89, -0.33], ["O", -1.28, -1.1, -2.45], ["O", -1.38, 1.99, 1.78], ["O", 1.85, -1.23, 2.03], ["O", 1.49, -1.15, -2.55], ["O", 1.89, 1.99, 1.7], ["Zn", -2.7, 0.4, 1.88], ["O", -1.29, 1.98, -2.34], ["O", 0.19, 3.33, -0.35]], "0": [["O", 1.34, -1.84, -0.38], ["Zn", 1.22, 1.03, 1.73], ["Zn", -1.98, 0.2, -1.32], ["O", 1.32, 2.02, 0.01], ["O", -0.48, 0.25, 2.39], ["O", -2.05, -1.46, -0.04], ["O", -0.28, 0.12, -2.51], ["O", -1.93, 1.83, -0.11], ["Sn", 1.13, -1.43, -2.36], ["Sn", -1.78, -1.32, 2.04], ["Zn", 1.07, 1.7, -2.29], ["Zn", -0.25, -3.11, -0.15], ["Zn", -0.33, 3.17, -0.14], ["Zn", -1.81, 1.76, 2.06], ["O", -0.38, -2.79, 1.94], ["O", 2.56, 0.15, -2.36]]}}}, "notes": {"on all the methods": ["Where this defect is positive, the Ar atom itself probably stays neutral, and the carriers lie mostly on the host's atoms, so those levels aren't Ar's own. It wasn't tested whether the same distortion would hold them without the Ar, and no barrier to it was calculated.", "Charges from +4 to −2 were calculated, in a supercell of 112 atoms whose images lie 12.2 Å apart. There, at one mean-value k-point, away from Γ, VASP relaxed 94 defect structures with PBEsol, and then, with r²SCAN, the best at each charge that the defect held. A relaxation stops, often at its first step in the second functional, once it is predicted to gain under 4 meV more in the first or 8 meV in the second (16 after its first step), and that gain is counted. One that runs out of steps may have up to 50 meV left. The size correction (after Kumagai and Oba) uses a static permittivity of 10.9. Of the structures in PBEsol, 48 began from random places, at charges of +3, +2, +1 and 0, and six of these came to no usable end. Where PBEsol left other forms near the best there, the lowest few were relaxed in r²SCAN too. Last, seven in PBEsol began from the best structure of a nearby charge. That stage found no clearly lower state that is counted. Since the first supercell's size can decide between close structures, one more of them, at a charge of +3, was relaxed in r²SCAN in a larger one too. No clearly lower state came of that.", "Only its likeliest places and some random ones were calculated, so a lower one may have been missed.", "A guest that takes a host atom's site, and leaves that atom between the others, can count as this defect too, but the search often misses such forms. The values aren't compared with those of the two as separate defects, which may cost less.", "At a charge of +3 and +2 it has in effect taken one O's site in the first supercell, so the atom without a site is the host's.", "Only the nearest neighbours are listed, so longer bonds may be left out.", "Every value leaves out spin–orbit coupling, which in r²SCAN hardly changes the host's gap.", "The host was relaxed with its symmetry kept. On a coarser k-mesh that both codes took, VASP's gap with the supercell's PAW files differs from our DFT code's in HSE06 by −0.052 eV (−1.6%), and in DD-RSH-CAM by −0.070 eV (−1.5%). The conduction-band bottom is set by our DFT code's gap, so depths below it from VASP's cells would change by as much against VASP's own.", "DD-RSH-CAM's share of exact exchange comes from the electronic permittivity in r²SCAN, and wasn't made self-consistent. Fitted to the screening in the random-phase approximation on r²SCAN's bands, its inverse range is 1.46 Å⁻¹.", "The search can still miss a lower structure. In 91 settled defects of a random sample, twelve further random starting structures at each charge that they held lowered the least energy at some Fermi level by over 0.1 eV in 11, in r²SCAN's first supercell. The median of those falls was 0.4 eV (17% of the gap), and the largest 1.9 eV. Counting unstable charges too, 27 of 424 states fell by over 0.1 eV. This record's values include no such further random structures.", "To scale any error here, 0.1 eV is 3.1% of this crystal's gap in HSE06. The tests and other runs of ours that the methods' notes cite mostly used earlier builds of the programs."], "on r²SCAN": ["Aligned by the mean electrostatic potential, HSE06's valence-band top lies 0.96 eV below r²SCAN's, and its conduction-band bottom 0.30 eV above r²SCAN's, whose gap is 2.01 eV with the supercell's settings. Unless it is said below, a deep level stays put while those edges move, so its depth changes by that edge's shift.", "With r²SCAN, VASP also relaxed the states that are stable or nearly so in a larger supercell, of 280 atoms whose images lie 16.2 Å apart, and corrected them likewise. That changed their energies by −0.11 eV at +3, −0.09 eV at +2, −0.07 eV at +1 and −0.16 eV at 0. The results include those changes, while the structures and the relaxation that follows a capture are the first cell's. Any other charge takes the change of the nearest one that was repeated. Counting from the valence-band top, the first cell alone gave (+3/+2) at 0.74 eV; (+2/0) at 1.61 eV. Not all of that is settled. A still larger cell might move the formation energy by up to as much again, either way.", "The level (+2/0) takes more than one electron at once (negative U), and there the charge +1 lies 0.11 eV higher. It isn't clear whether one of its orbitals shifts with a band edge from r²SCAN to HSE06, which leaves its level (+3/+2) unsettled.", "At a charge of 0, it has 6 O at 2.31 to 2.66 Å and 2 Zn at 2.36 to 2.39 Å, and one Zn atom has moved 1.2 Å away from it. At a charge of +2, it has 3 Zn at 2.56 to 2.73 Å, 7 O at 2.71 to 3.01 Å and 1 Sn at 2.83 Å, and one O atom has moved 2.4 Å away from it, and two O have formed a bond of 1.46 Å. At a charge of +3, with one unpaired electron and 61% of the atoms' spin on two O, it has 3 Zn at 2.58 to 2.74 Å, 7 O at 2.76 to 3.01 Å and 1 Sn at 2.80 Å, and one O atom has moved 2.5 Å away from it, and two O have formed a bond of 1.38 Å.", "At a charge of +1 the defect can capture a hole from the valence-band top, which frees 1.69 eV. The atoms then rearrange, by 14.5 amu^½ Å in mass-weighted distance. An atom moves by 1.5 Å or more, even to the nearest copy of the final structure. Any error in HSE06's gap passes into these energies. This capture is at the level (+2/+1), 1.69 eV above the valence-band top and 1.58 eV below the conduction-band bottom. That isn't among the levels above, since the state at a charge of +1 misses being stable by 0.11 eV where it comes nearest. In that state, with one unpaired electron and 50% of the atoms' spin on one O, it has 5 O at 2.19 to 2.57 Å and 2 Zn at 2.41 to 2.57 Å, and one Zn atom has moved 1.3 Å away from it. With the atoms held, the captured hole's level lies near its band as the supercell's own run has that, which needn't be at the edge from which these energies count. So it may be mixed with that band's states, which would weaken the forces, and the relaxation energy, the phonons' energy, the Huang–Rhys factor, the barrier and any emission aren't settled. One pair of parabolas doesn't describe so long a move, so the phonons' energy, the Huang–Rhys factor and the barrier can't be trusted. The hole is taken from its band's edge, though by this method it first traps itself in this crystal, by 0.42 eV, which would lower the zero-phonon line by as much. In our tests of an earlier version of this method in GaN, emission peaks were 0.15 to 0.9 eV too low, or 4 to 26% of its gap.", "At a charge of +3 the last hole lies on the host, is repelled by the defect, and is bound by less than the valence-band top moves from r²SCAN to HSE06, so that charge isn't counted. Whether a charge more positive than +2 is stable isn't known, since that turns on an energy that this method can't give.", "These numbers aren't settled, and are only for information. With the Fermi level at the valence-band top, the formation energy came out at 1.89 eV at a charge of +3. Counted from the valence-band top, the runs put the level (+3/+2) at 0.76 eV.", "HSE06 often makes so wide a gap too narrow, by a few tenths of an eV or, in the widest, by over 2 eV, so levels may lie further from one edge or both than is given, and one just inside the true gap may be missed. The edges' error also passes into the formation energies of charged states, and of those with a shallow or localised carrier.", "At a charge of +2, some of the holes are in a bond between the host's own O atoms. In r²SCAN the lowest such bond that we found in the perfect crystal, calculated likewise, has its own level (+2/0) 0.09 eV below the valence-band top. To move two of the defect's holes into one far away would cost 3.34 eV at +2.", "The chemical potentials rest on energies at 0 K in r²SCAN, by our DFT code, of the elements, the host and any competing phases, each relaxed within its symmetry and searched for lower magnetic states in small cells. Those phases were picked from lists of known and predicted crystals by earlier calculations and learned potentials' estimates, so one may have been missed. Unmeasured cells that seem to be only the host with a little of the guest weren't counted.", "Between the charges +3 and +2 this Ar's Bader charge changes by only 0.01 e, so the carriers that make that difference probably lie mostly on the host's atoms.", "Between the charges +2 and 0 this Ar's Bader charge changes by only 0.02 e, so the carriers that make that difference probably lie mostly on the host's atoms."], "on HSE06": ["Our DFT code then relaxed the perfect cell and four of the defect's structures in HSE06, on the same lattice. The perfect cell's atoms moved by up to 0.02 Å, which gained 0.13 eV, and the defect's structures were given the same moves beforehand. The valence-band top and the gap of 3.31 eV are HSE06's by our DFT code for the crystal's own cell, whose atoms were relaxed likewise, but on a k-mesh and with its symmetry kept. That widened the gap by 0.04 eV.", "A charge of +3 isn't counted, since in r²SCAN the last carrier at +3 lies on the host, and is repelled by the defect.", "At each structure's end our DFT code searched for a lower electronic state, with the net spin free. The atoms were held in that search, so it can miss a state that is lower only once they have moved. For the states that count it found none more than 0.03 eV lower.", "With r²SCAN, VASP also relaxed the states that are stable or nearly so in a larger supercell, of 280 atoms whose images lie 16.2 Å apart, and corrected them likewise. That changed their energies by −0.11 eV at +3, −0.09 eV at +2, −0.07 eV at +1 and −0.16 eV at 0. HSE06 wasn't run in that cell, and its energies at those charges are given the same changes. Any other charge takes the change of the nearest one that was repeated.", "As the Fermi level rises through the gap, the defect's charge seems to go from +3 to +2, then 0. (+3/+2) isn't settled, and came out 0.64 eV above the valence-band top and 2.67 eV below the conduction-band bottom. (+2/0) lies 1.69 eV above the valence-band top and 1.62 eV below the conduction-band bottom. It takes more than one electron at once (negative U), and there the charge +1 lies 0.38 eV higher. No negative state was found to be stable in the gap.", "Counting from the valence-band top, the study from r²SCAN's energies, in HSE06's gap of 3.27 eV on r²SCAN's structure, has (+3/+2) at 0.76 eV; (+2/0) at 1.58 eV. Not all of that study's levels are settled.", "At a charge of 0, it has 6 O at 2.31 to 2.67 Å and 2 Zn at 2.36 to 2.39 Å, and one Zn atom has moved 1.2 Å away from it. At a charge of +2, it has 3 Zn at 2.57 to 2.73 Å, 7 O at 2.72 to 3.03 Å and 1 Sn at 2.83 Å, and one O atom has moved 2.4 Å away from it, and two O have formed a bond of 1.43 Å. At a charge of +3, with one unpaired electron and 86% of the atoms' spin on two O, it has 3 Zn at 2.58 to 2.73 Å, 7 O at 2.74 to 3.03 Å and 1 Sn at 2.80 Å, and one O atom has moved 2.5 Å away from it, and two O have formed a bond of 1.30 Å.", "The defect's own relaxation in HSE06 gained 0.19 eV at +3, 0.04 eV at +2, 0.05 eV at +1 and 0.03 eV at 0.", "The following capture's numbers are only for information, and aren't settled, since one of its two states isn't counted as stable. At a charge of +1 the defect can capture an electron from the conduction-band bottom, which frees 2.00 eV. The atoms then move, by 16.5 amu^½ Å in mass-weighted distance, and give 1.07 eV to phonons, so the emission peaks at 0.93 eV. Of that relaxation, 0.27 eV is the correction for the cell's size, mostly for the ions' polarisation beyond it. The motion and its forces are only those within the cell. Any error in HSE06's gap passes into these energies. So this capture's relaxation may include a step from one well to another, which one pair of parabolas doesn't describe, and no phonon energy, Huang–Rhys factor, barrier or width is given. This capture is at the level (+1/0), 1.31 eV above the valence-band top and 2.00 eV below the conduction-band bottom. That isn't among the levels above, since the state at a charge of +1 misses being stable by 0.38 eV where it comes nearest. In that state, with one unpaired electron and 64% of the atoms' spin on one O, it has 5 O at 2.15 to 2.61 Å and 2 Zn at 2.41 to 2.62 Å, and one Zn atom has moved 1.3 Å away from it.", "HSE06 often makes so wide a gap too narrow, by a few tenths of an eV or, in the widest, by over 2 eV, so levels may lie further from one edge or both than is given, and one just inside the true gap may be missed.", "The search can miss holes that are trapped on separate anions, and the hybrid was given a further start for them only where its notes say so, on one choice of atoms. So a state with several holes may lie lower than any here, by some tenths of an eV or more, which would move or add levels on the valence band's side.", "At a charge of +2, some of the holes are in a bond between the host's own O atoms. In HSE06 the lowest such bond that we found in the perfect crystal, calculated likewise, has its own level (+2/0) 0.03 eV above the valence-band top. To move two of the defect's holes into one far away would cost 3.32 eV at +2."], "on DD-RSH-CAM": ["Our DFT code then relaxed the perfect cell and four of the defect's structures in DD-RSH-CAM, on the same lattice. The perfect cell's atoms moved by up to 0.04 Å, which gained 0.55 eV, and the defect's structures were given the same moves beforehand. The valence-band top and the gap of 4.78 eV are DD-RSH-CAM's by our DFT code for the crystal's own cell, whose atoms were relaxed likewise, but on a k-mesh and with its symmetry kept. That widened the gap by 0.08 eV. DD-RSH-CAM's share of exact exchange falls from 100% at short range to 24% at long range, which is the inverse of the crystal's electronic permittivity, and is half way between at 0.3 Å.", "A charge of +3 isn't counted, since in r²SCAN the last carrier at +3 lies on the host, and is repelled by the defect.", "At each structure's end our DFT code searched for a lower electronic state, with the net spin free. The atoms were held in that search, so it can miss a state that is lower only once they have moved. For the states that count it found none more than 0.03 eV lower.", "With r²SCAN, VASP also relaxed the states that are stable or nearly so in a larger supercell, of 280 atoms whose images lie 16.2 Å apart, and corrected them likewise. That changed their energies by −0.11 eV at +3, −0.09 eV at +2, −0.07 eV at +1 and −0.16 eV at 0. DD-RSH-CAM wasn't run in that cell, and its energies at those charges are given the same changes. Any other charge takes the change of the nearest one that was repeated.", "As the Fermi level rises through the gap, the defect's charge seems to go from +3 to +2, then 0. (+3/+2) isn't settled, and came out 1.71 eV above the valence-band top and 3.07 eV below the conduction-band bottom. (+2/0) lies 2.77 eV above the valence-band top and 2.01 eV below the conduction-band bottom. It takes more than one electron at once (negative U), and there the charge +1 lies 0.23 eV higher. No negative state was found to be stable in the gap.", "Counting from the valence-band top, the study from r²SCAN's energies, in HSE06's gap of 3.3 eV, has (+3/+2) at 0.76 eV; (+2/0) at 1.58 eV. That puts (+3/+2) 2.51 eV and (+2/0) 1.69 eV below HSE06's conduction-band bottom. Not all of that study's levels are settled.", "At a charge of 0, it has 6 O at 2.31 to 2.68 Å and 2 Zn at 2.36 to 2.39 Å, and one Zn atom has moved 1.1 Å away from it. At a charge of +2, it has 3 Zn at 2.57 to 2.73 Å, 7 O at 2.73 to 3.05 Å and 1 Sn at 2.84 Å, and one O atom has moved 2.4 Å away from it, and two O have formed a bond of 1.41 Å. At a charge of +3, with one unpaired electron and 92% of the atoms' spin on two O, it has 3 Zn at 2.59 to 2.73 Å, 8 O at 2.74 to 3.14 Å and 1 Sn at 2.81 Å, and one O atom has moved 2.5 Å away from it, and two O have formed a bond of 1.28 Å.", "The defect's own relaxation in DD-RSH-CAM gained 0.32 eV at +3, 0.06 eV at +2, 0.13 eV at +1 and 0.06 eV at 0.", "The following capture's numbers are only for information, and aren't settled, since one of its two states isn't counted as stable. At a charge of 0 the defect can capture a hole from the valence-band top, which frees 2.55 eV. Its luminescence isn't settled, since in one parabola the forces would account for under half of the relaxation within the cell (as where a bond forms or breaks, or more rarely where one k-point sets the two states' unlike orientations apart in energy), so these numbers are only for information. The atoms then move, by 16.4 amu^½ Å in mass-weighted distance, and give 1.87 eV to phonons, so the emission peaks at 0.68 eV. Of that relaxation, 0.26 eV is the correction for the cell's size, mostly for the ions' polarisation beyond it. The motion and its forces are only those within the cell. Any error in DD-RSH-CAM's gap passes into these energies. So this capture's relaxation probably includes a step from one well to another, which one pair of parabolas doesn't describe, and no phonon energy, Huang–Rhys factor, barrier or width is given. This capture is at the level (+1/0), 2.55 eV above the valence-band top and 2.23 eV below the conduction-band bottom. That isn't among the levels above, since the state at a charge of +1 misses being stable by 0.23 eV where it comes nearest. In that state, with one unpaired electron and 74% of the atoms' spin on one O, it has 5 O at 2.15 to 2.62 Å and 2 Zn at 2.41 to 2.62 Å, and one Zn atom has moved 1.3 Å away from it.", "In our tests on oxides of Zn, Cd or main-group metals, DD-RSH-CAM's gap was usually wider than the measured one, in nine of them by 0.7 eV on average. So this gap may be too wide, and levels may lie nearer one edge or both than is given.", "The search can miss holes that are trapped on separate anions, and the hybrid was given a further start for them only where its notes say so, on one choice of atoms. So a state with several holes may lie lower than any here, by some tenths of an eV or more, which would move or add levels on the valence band's side.", "At a charge of +2, some of the holes are in a bond between the host's own O atoms. In DD-RSH-CAM the lowest such bond that we found in the perfect crystal, calculated likewise, has its own level (+2/0) 1.11 eV above the valence-band top. To move two of the defect's holes into one far away would cost 3.33 eV at +2."]}, "run_times": ["HSE06 single point, with a search for lower states, in our DFT code (112 atoms): 18 s on one H100.", "HSE06 relaxation, with a search for lower states, in our DFT code (112 atoms): 21 s on one H200.", "HSE06 band edges of the host in our DFT code (28 atoms): 30 s on 16 vCPUs (AMD EPYC).", "HSE06 relaxation of the host's own cell in our DFT code (28 atoms): 87 s on 8 vCPUs (AMD EPYC).", "HSE06 band edges of the host in our DFT code (28 atoms): 61 s on 8 vCPUs (AMD EPYC).", "HSE06 relaxation, with a search for lower states, in our DFT code, 5 runs (113 atoms): 574 to 2,297 s each on 16 vCPUs (AMD EPYC, Intel Xeon).", "DD-RSH-CAM single point, with a search for lower states, in our DFT code, 2 runs (112 to 113 atoms): 419 to 945 s each on 16 vCPUs (AMD EPYC).", "DD-RSH-CAM relaxation, with a search for lower states, in our DFT code, 6 runs (112 to 113 atoms): 544 to 7,452 s each on 16 vCPUs (AMD EPYC, Intel Xeon).", "DD-RSH-CAM band edges of the host in our DFT code (28 atoms): 41 s on 16 vCPUs (AMD EPYC).", "DD-RSH-CAM relaxation of the host's own cell in our DFT code (28 atoms): 169 s on 8 vCPUs (Intel Xeon).", "DD-RSH-CAM band edges of the host in our DFT code (28 atoms): 123 s on 8 vCPUs (AMD EPYC).", "HSE06 single point, with a search for lower states, in our DFT code (113 atoms): 125 s on 16 vCPUs (AMD EPYC).", "HSE06 single point of a reference in our DFT code (1 atoms): 6 s on 8 vCPUs (AMD EPYC).", "r²SCAN single point, with a search for lower states, in our DFT code, 4 runs (112 to 113 atoms): 57 to 67 s each on 16 vCPUs (AMD EPYC, Intel Xeon).", "r²SCAN single point of a reference in our DFT code (1 atoms): 6 s on 8 vCPUs (Intel Xeon)."]}